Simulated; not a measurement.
{"formula": "Tl3TaS4", "space_group": "I-43m", "property": "Seebeck coefficient against doping and temperature", "of": {"carriers": "electrons"}, "method": {"name": "Boltzmann equation at a constant relaxation time, on HSE06's bands with spin–orbit coupling, as our own script fitted them to its levels and r²SCAN's", "program": "The DFT code and BoltzTraP2 26.3.1", "known_error": "In our only tests with gaps over 1 eV in r²SCAN, on three oxides and TiCoSb, whose gaps reach 2.2 eV, it fell short of all 14 measured coefficients, typically by a third."}, "notes": ["BoltzTraP2 interpolated the bands from 90 k-points that symmetry leaves distinct, and misses further points near the edges by about 3 meV.", "Each mass is that of one parabolic band with as many electrons and the same conductivity or Seebeck coefficient.", "While one sign of carrier conducts, the coefficient depends on how the relaxation time changes with energy, and not on its length. The second set of values has scattering in proportion to the density of states, which in doped crystals missed measurements by more, nearly always falling short, and sometimes had the wrong sign.", "Doping only moves the Fermi level in the static crystal's bands, which is crude at 10²¹ per cm³. Phonon drag and polarons are left out, and whether the crystal can be so doped or so heated isn't calculated.", "The remaining notes are on the crystal's structure and ground state.", "The gap in r²SCAN+rVV10 is typically 20 to 30% too narrow, by our tests.", "With spin–orbit coupling a gap in r²SCAN+rVV10 is usually too narrow, so it needn't be nearer the real one than the gap without."], "structure": {"cell": {"a": 7.652}, "sites": [["Tl", "6b", 0, 0.5, 0.5], ["Ta", "2a", 0, 0, 0], ["S", "8c", 0.1718, 0.1718, 0.1718]], "relaxed_in": "r²SCAN+rVV10", "starting_structure": "a measured one from the Crystallography Open Database"}, "values": {"net_doping_per_cm3": [1e+18, 1e+19, 1e+20, 1e+21], "seebeck_coefficient_microvolt_per_K": {"300 K": [-494, -299, -126, -48], "600 K": [-595, -398, -211, -95], "900 K": [-665, -467, -277, -129]}, "seebeck_coefficient_with_scattering_by_density_of_states_microvolt_per_K": {"300 K": [-438, -245, -84, -7], "600 K": [-530, -333, -149, -32], "900 K": [-587, -389, -198, -61]}, "conductivity_over_relaxation_time_1e18_per_ohm_m_s": {"300 K": [0.027, 0.27, 2.5, 21], "600 K": [0.025, 0.25, 2.4, 21], "900 K": [0.023, 0.23, 2.3, 20]}, "fermi_level_above_the_conduction_band_bottom_eV": {"300 K": [-0.08, -0.02, 0.07, 0.29], "600 K": [-0.23, -0.1, 0.03, 0.27], "900 K": [-0.39, -0.21, -0.02, 0.25]}, "conductivity_mass_in_electron_masses": {"300 K": [1.0, 1.1, 1.1, 1.4], "600 K": [1.1, 1.1, 1.2, 1.4], "900 K": [1.2, 1.2, 1.3, 1.4]}, "seebeck_mass_in_electron_masses": {"300 K": [1.0, 1.0, 1.0, 1.6], "600 K": [1.1, 1.1, 1.1, 1.7], "900 K": [1.3, 1.3, 1.3, 1.7]}, "highest_power_factor_over_relaxation_time_1e10_W_per_m_K2_s": {"300 K": 4.8, "600 K": 19, "900 K": 34}, "doping_at_that_power_factor_per_cm3": {"300 K": 1e+21, "600 K": 1e+21, "900 K": 1e+21}, "seebeck_coefficient_at_that_power_factor_microvolt_per_K": {"300 K": -48, "600 K": -95, "900 K": -129}, "with_a_coefficient_of_at_least_100_microvolt_per_K": {"highest_power_factor_over_relaxation_time_1e10_W_per_m_K2_s": {"300 K": 4.1, "600 K": 17}, "doping_at_that_power_factor_per_cm3": {"300 K": 9e+19, "600 K": 8e+20}, "seebeck_coefficient_at_that_power_factor_microvolt_per_K": {"300 K": -131, "600 K": -100}}, "gap_of_these_bands_eV": 2.68}, "ground_state": {"method": "r²SCAN+rVV10", "program": "dft", "energy_above_hull_meV_per_atom": 0, "magnetic_order": "none"}, "notes_on_the_results": {"notes": ["The bands are r²SCAN's, corrected by a fit to HSE06's own levels at 40 k-points. Near the edges the fit misses a point that is left out of it by about 5 meV, on average.", "The bands have a gap of 2.68 eV, against a gap of 2.28 eV in r²SCAN with spin–orbit coupling.", "Within 0.3 eV of their bottom, the conduction bands have minima at H (one valley). Valleys with a barrier of under 15 meV between them count as one.", "The highest power factor is sought among the dopings of 10¹⁷ to 10²¹ per cm³ that give the coefficient the carriers' own sign, and leave the Fermi level within 0.5 eV of the gap. At 300, 600 and 900 K it is still rising at one of those limits. At 300 and 600 K its coefficient is under 100 μV/K in size, so the carriers' own conduction of heat would leave a poor thermoelectric."]}, "run_times": {"this_property": ["r²SCAN single point, 2 runs (8 atoms): 9 s (6×6×6 k-mesh) and 11 s (4×4×4 k-mesh) on 4 vCPUs.", "r²SCAN single point with band energies, 3 runs (8 atoms, 4×4×4 k-mesh): from 6 s (bands at 32 k-points) to 16 s (bands at 25 k-points) on 4 vCPUs, summing to 32 s.", "r²SCAN+SOC single point with band energies, 3 runs (8 atoms, 4×4×4 k-mesh): from 9 s (bands at 16 k-points) to 18 s (bands at 67 k-points) on 16 vCPUs (AMD EPYC), summing to 44 s.", "r²SCAN+SOC single point with band energies (8 atoms, 4×4×4 k-mesh, bands at 4 k-points): 13 s on 4 vCPUs (AMD EPYC).", "Gaussian-process model of a hybrid's correction to the bands, 3 runs: 1 to 2 s each on 4 vCPUs (AMD EPYC), summing to 5 s.", "HSE06+SOC single point with band energies, 2 runs (8 atoms, 3×3×3 k-mesh, light settings): 91 s (bands at 16 k-points) and 1.8 min (bands at 20 k-points) on 16 vCPUs (AMD EPYC).", "BoltzTraP2, band interpolation and Boltzmann transport (8 atoms, 18 bands, 90 irreducible k-points): 9 s on 4 vCPUs (AMD EPYC).", "BoltzTraP2, band interpolation and search for valleys (8 atoms, 18 bands, 90 irreducible k-points): 3 s on 4 vCPUs (AMD EPYC).", "Together these used 70 vCPU-minutes."]}}